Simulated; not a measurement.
{"formula": "MoMn2PtN", "space_group": "P4/mmm", "property": "plasma frequency and Fermi velocity", "method": {"name": "r²SCAN", "program": "The DFT code and BoltzTraP2 26.3.1", "known_error": "In our tests on 28 metals, its plasma frequencies missed the measured ones by 13% in the median and were mostly too high, most of all in the magnets Fe and FeSn, at 1.7 and 2.6 times the measured."}, "notes": ["BoltzTraP2 interpolated the bands from 516 irreducible k-points. The sums over the Fermi surface are at 300 K, without spin–orbit coupling. The plasma frequency is Drude's, unscreened. All electrons are taken to have one mean free path λ, which isn't calculated. Correlations that make electrons heavier are left out.", "These are the figures of the magnetic order that is given, and can change much with that order.", "The remaining notes are on the crystal's structure and ground state.", "r²SCAN can give a metal moments that are too large, or that the real one lacks, and can choose the wrong order.", "r²SCAN's large moments on Mn made several metals' volumes over 5% too large in our tests."], "caution": "The crystal's structure or ground state is in some doubt; see the notes after the results.", "values": {"plasma_frequency_eV": 5.15, "rms_fermi_velocity_1e5_m_per_s": 4.29, "resistivity_times_mean_free_path_1e-16_ohm_m2": 8.86, "lowest_plasma_frequency_eV": 5.01, "highest_plasma_frequency_eV": 5.22, "resistivity_times_mean_free_path_along_best_axis_1e-16_ohm_m2": 8.8, "resistivity_times_mean_free_path_along_worst_axis_1e-16_ohm_m2": 8.98}, "structure": {"cell": {"a": 3.976, "c": 4.085}, "sites": [["Mo", "1a", 0, 0, 0], ["Mn", "2e", 0, 0.5, 0.5], ["Pt", "1c", 0.5, 0.5, 0], ["N", "1b", 0, 0, 0.5]], "relaxed_in": "r²SCAN", "starting_structure": "a calculated one from the Alexandria database"}, "ground_state": {"method": "r²SCAN", "program": "dft", "energy_above_hull_meV_per_atom": 139, "magnetic_order": "antiferromagnetic", "kind_of_order_is_decided_in_this_method": false}, "notes_on_the_results": {"notes": ["The plasma frequency is 5.22 eV in the ab plane and 5.01 along c, with a root mean square of 5.15. On their own k-mesh, these sums have 0.71 states per eV and atom at the Fermi level.", "The resistivity times λ is 8.80 × 10⁻¹⁶ Ω m² in the ab plane and 8.98 along c, with a harmonic mean of 8.86.", "The remaining notes are on the crystal's structure and ground state.", "The magnetic order is undecided, since the lowest states are too close to rank with confidence.", "Against the structure on which the magnetic orders were first compared, the lowest one's relaxation strains the crystal by up to 2.0%."]}, "run_times": {"this_property": ["r²SCAN single point with band energies, 3 runs (5 atoms, 1,296 k-points, spin-polarised): from 7 s (bands at 516 k-points) to 13 s (bands at 200 k-points) on 16 vCPUs, summing to 29 s.", "BoltzTraP2, band interpolation and Boltzmann transport, 2 runs (5 atoms, 10 bands): 13 s (200 irreducible k-points) and 13 s (516 irreducible k-points) on 4 vCPUs (AMD EPYC).", "Together these used 9.5 vCPU-minutes."]}}